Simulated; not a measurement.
{"formula": "LaCeI5", "space_group": "P2_1/m", "property": "electric field gradients and quadrupole couplings", "method": {"name": "r²SCAN+rVV10", "program": "dft", "known_error": "In our tests on 74 crystals, none a known magnet or with a U, 83 quadrupole couplings lay typically 10% from the measured ones, but small ones can be far off, and in four salts with nearly degenerate d orbitals Fe's Mössbauer splittings were mostly 1.6 to 3 times too large."}, "notes": ["The gradients are for atoms at rest. Vzz is the tensor's principal value of largest size. A coupling is the size of eQVzz/h, for the isotope's tabulated quadrupole moment Q (Stone, IAEA, INDC(NDS)-0833, 2021). A site's number counts its element's sites in the structure's order.", "Spin–orbit coupling is left out, which can move the gradients at and beside Ce and I. In our tests it moved some heavy elements' by next to nothing, and Bi's in Bi₂Se₃ by over half.", "The gradients are those of the magnetic state, whose order, uneven filling of the orbitals or slight distortion can give a site a gradient or an asymmetry that the structure's symmetry forbids. Where it makes a site's atoms differ, the largest is given. An NQR line leaves out the hyperfine field of that order, which would split it.", "The remaining notes are on the crystal's structure and ground state.", "r²SCAN leaves the 4f electron of trivalent Ce at the Fermi level, which can make an insulator a metal. A partly filled 4f shell has several states in r²SCAN, and a calculation can end in one that is up to 0.1 eV per atom above the lowest.", "Beside the open 4f shell of trivalent Ce, Eu or Yb, the gap in r²SCAN+rVV10 usually opens at the 4f levels, and was 4 to 8 times too narrow in our tests on five oxides.", "r²SCAN+rVV10 can choose the wrong magnetic order, or give one to a crystal that really has none."], "caution": "Some of these results are doubtful; see the notes after them.", "structure": {"cell": {"a": 8.665, "b": 4.411, "c": 14.656, "beta": 89.82}, "sites": [["La", "2e", 0.0794, 0.25, 0.1577], ["Ce", "2e", 0.5813, 0.25, 0.6569], ["I", "2e", 0.1633, 0.25, 0.7746], ["I", "2e", 0.1445, 0.25, 0.3778], ["I", "2e", 0.4521, 0.25, 0.1795], ["I", "2e", 0.6533, 0.25, 0.43], ["I", "2e", 0.8047, 0.25, 0.9916]], "relaxed_in": "r²SCAN+rVV10", "starting_structure": "a calculated one from the Alexandria database"}, "values": {"sites": {"La": {"Vzz_1e21_V_per_m2": -4.34, "asymmetry": 0.47, "isotope": "139La", "quadrupole_coupling_size_MHz": 21.6, "highest_NQR_line_MHz": 4.52}, "Ce": {"Vzz_1e21_V_per_m2": null}, "I1": {"Vzz_1e21_V_per_m2": -19.7, "asymmetry": 0.55, "Vzz_axis": "at 90° to its shortest bond (to La)", "isotope": "127I", "quadrupole_coupling_size_MHz": 328, "highest_NQR_line_MHz": 93.5}, "I2": {"Vzz_1e21_V_per_m2": -2.89, "asymmetry": 0.17, "Vzz_axis": "at 63° to its shortest bond (to Ce)", "isotope": "127I", "quadrupole_coupling_size_MHz": 48.1, "highest_NQR_line_MHz": 14.3}, "I3": {"Vzz_1e21_V_per_m2": -3.01, "asymmetry": 0.85, "Vzz_axis": "at 46° to its shortest bond (to La)", "isotope": "127I", "quadrupole_coupling_size_MHz": 50.1, "highest_NQR_line_MHz": 13.6}, "I4": {"Vzz_1e21_V_per_m2": -8.04, "asymmetry": 0.99, "isotope": "127I", "quadrupole_coupling_size_MHz": 134, "highest_NQR_line_MHz": 35.4}, "I5": {"Vzz_1e21_V_per_m2": 8.76, "asymmetry": 0.93, "Vzz_axis": "along c", "isotope": "127I", "quadrupole_coupling_size_MHz": 146, "highest_NQR_line_MHz": 39.0}}}, "ground_state": {"method": "r²SCAN+rVV10", "program": "dft", "energy_above_hull_meV_per_atom": 0, "magnetic_order": "ferromagnetic", "kind_of_order_is_decided_in_this_method": false}, "notes_on_the_results": {"notes": ["In 10²¹ V/m², Vzz comes out as −4.28 (asymmetry 0.94) at Ce. That isn't given as a value, since the f shell may be partly filled, and this calculation can't be relied on for which of its orbitals are filled.", "By Löwdin's projections, I1's p orbital along the axis of Vzz holds 1.88 electrons, and the two across it 1.73 each on average; I4's p orbital along the axis of Vzz holds 1.81 electrons, and the two across it 1.74 each on average; I5's p orbital along the axis of Vzz holds 1.71 electrons, and the two across it 1.78 each on average. These counts move charge from anions to cations, so they compare only between sites with like neighbours, and to about 0.03 electron. In our tests an imbalance of under 0.2 electron followed the gradient poorly.", "Where the asymmetry is near 1, Vzz's sign and axis say little.", "The remaining notes are on the crystal's structure and ground state.", "The magnetic order is undecided, since the lowest states are too close to rank with confidence.", "A distortion to a lower symmetry shifts atoms by up to 0.02 Å, which is averaged out in the structure that is given."]}, "run_times": {"this_property": ["r²SCAN+rVV10 single point with electric field gradients, with its SCF unconverged (56 atoms, 48 k-points, spin-polarised): 81 min on 32 vCPUs (Intel Xeon).", "r²SCAN+rVV10 single point with electric field gradients (56 atoms, 48 k-points, spin-polarised): 80 min on 32 vCPUs (Intel Xeon).", "r²SCAN+rVV10 single point, with its SCF unconverged (56 atoms, 48 k-points, spin-polarised): 87 min on 32 vCPUs (Intel Xeon).", "r²SCAN+rVV10 single point, out of memory (56 atoms, 48 k-points, spin-polarised): 2 s on 32 vCPUs (Intel Xeon).", "r²SCAN+rVV10 single point (56 atoms, 48 k-points, spin-polarised): 71 min on 32 vCPUs (Intel Xeon).", "Together these used 170 vCPU-hours."]}}